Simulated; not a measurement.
{"formula": "AgMn4Se8", "space_group": "F-43m", "property": "band gap", "method": {"name": "HSE06, without phonons or spin–orbit coupling", "program": "dft", "known_error": "In our tests HSE06 and r²SCAN disagreed on which magnets are half-metals, as on Co₂MnSi and Co₂FeSi, and we have no test of one spin's gap against measurement."}, "notes": ["HSE06 exaggerates a metal's splitting of the spins, and can make a half-metal of one that really has no such gap, or no moments.", "The calculation keeps the crystal's symmetry, so it could miss a gap that needs orbitals or charges to order, or atoms to pair.", "The remaining notes are on the crystal's structure and ground state.", "Without a U, r²SCAN can turn an insulating sulfide or selenide with moments into a metal, as r²SCAN did GaV₄S₈ in our tests, though most such metals had no gap in HSE06 either.", "r²SCAN can give a metal moments that are too large, or that the real one lacks, and can choose the wrong order."], "values": {"band_gap_eV": 0.0, "gap_of_one_spin_eV": 1.9}, "structure": {"cell": {"a": 10.523}, "sites": [["Ag", "4a", 0, 0, 0], ["Mn", "16e", 0.3791, 0.3791, 0.3791], ["Se", "16e", 0.1388, 0.1388, 0.1388], ["Se", "16e", 0.6177, 0.6177, 0.6177]], "relaxed_in": "r²SCAN", "starting_structure": "a calculated one from the Alexandria database"}, "ground_state": {"method": "r²SCAN", "program": "dft", "energy_above_hull_meV_per_atom": 14, "band_gap_eV": 0.0, "magnetic_order": "ferromagnetic"}, "notes_on_the_results": {"notes": ["It is a half-metal in HSE06: the minority spin has a gap of 1.90 eV, with the Fermi level about 0.4 eV above the gap's lower edge.", "In r²SCAN it is a half-metal too."]}, "run_times": {"this_property": ["HSE06 single point with band energies (13 atoms, 4×4×4 k-mesh, bands at 2 k-points, spin-polarised): 2.1 min on 16 vCPUs (AMD EPYC).", "HSE06 single point with band energies (13 atoms, 4×4×4 k-mesh, bands at 2 k-points, spin-polarised): 71 s on 32 vCPUs (AMD EPYC).", "PBEsol+U single point, 2 runs (13 atoms, 2×2×2 k-mesh, spin-polarised): 7 to 10 s each on 4 vCPUs (AMD EPYC).", "PBEsol+U search for the lowest filling of the orbitals (13 atoms, 2×2×2 k-mesh, spin-polarised, light settings): 13 s on 4 vCPUs (Intel Xeon).", "Together these used 74 vCPU-minutes."]}}